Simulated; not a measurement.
{"property": "how strain changes a hop's barrier", "host": "zinc-blende ZnSe", "formula": "ZnSe", "defect": "Cd on a site of Zn paired with a vacancy of Zn", "symbol": "Cd_Zn–v_Zn", "method": "Plane-wave PAW DFT, in a supercell of 256 sites with one k-point away from Γ, Gaussian smearing of 0.01 eV and no symmetry, at 0 K and without vibrations, dispersion or spin–orbit coupling. The starts are the lowest form and the highest saddle of the lowest path for long-range travel that a search with elastic bands had found in r²SCAN, without strain and with an older build. That path keeps the vacancy within 5.6 Å of the guest. r²SCAN relaxed the atoms to 0.005 eV/Å without strain, and to 0.01 at each strain of the series. The saddle, to twice those forces, came from a minimum-mode search that tested its curvature and order once but not its ends, and was mostly followed by relaxations across that mode and our own Newton steps along it. HSE06 and PBEsol each moved the atoms again, without strain. Each method has its own lattice and elastic constants, and its cutoff's middle is 450 eV in r²SCAN, 390 eV in HSE06 and 390 eV in PBEsol. Each relaxed cell was searched for lower electronic states. A strained one starts from the unstrained structure and magnetic order, so another form may come lower under strain. Dipoles come from the stress less the perfect supercell's, averaged over the defect's own symmetry. Charged formation energies have Kumagai and Oba's correction, with r²SCAN's static permittivity and its slope in the strain. Their dipoles take the band edge's own slope, in place of the program's estimated offset. A barrier is a plain difference of energies.", "known_error": "This kind missed its check against measurements. The main methods missed five measured migration volumes, all small, by 93% of their mean size on average. Only one was in a host with a gap, germanium, where r²SCAN has the right sign but over twice the size. No saddle's anisotropy was checked. A migration volume can depend on the supercell's size, mostly in oxides and Ge. In r²SCAN a larger supercell changed 13 of 77 migration volumes by over 10% and 0.5 Å³, with a median of 19% among those. Ten of them were among the 32 in oxides, and two among the five in Ge.", "definitions": "Strain and stress are positive in tension. The conventional cell's a lies along x and its b in the plane of x and y, and tensors are listed as xx, yy, zz, yz, xz and xy. The elastic dipole is minus the formation energy's slope in the strain, with the atoms' chemical potentials fixed. The relaxation volume is that energy's slope in the pressure, where 1 Å³ is 6.24 meV/GPa. It's the crystal's change of volume at a fixed number of sites. An atom's listed neighbours are only its nearest, and may leave out bonds that are over about a tenth longer. So these volumes and the series leave out the new site that a vacancy's atom may take elsewhere, which its formation volume and enthalpy would include. A charged defect's values depend on where its electrons go, and have the Fermi level tied to the valence band's top unless they name the conduction band. Where a strain splits either edge, dipoles and slopes take its mean. The barrier is the saddle's energy over the lowest form's, which needn't lie beside it, and leaves out the defect's formation. The migration dipole is the saddle's less the mean over the lowest form's orientations, and a positive migration volume means that pressure raises the barrier. Under biaxial strain the crystal is a film on the named plane with a free face, and under uniaxial stress a bar along the named direction with free sides, both by linear elasticity. Slopes are for the printed orientation under each equivalent plane or direction. The series takes at each sign the one that lowers the energy most, as if the defect could turn, and does so for the form and the saddle separately, so it gives the easiest copy of this hop, which needn't be enough for long-range travel. The barrier's slopes hold only while a strain splits the lowest form's orientations by less than kT.", "notes": ["Another saddle on the path lay within 0.15 eV of this one, and could become the highest under strain.", "This charge needn't be the stable one at a given Fermi level.", "The test that the saddle is of first order didn't settle."], "host_crystal": {"space_group": "F-43m", "a_b_c_Å": {"r²SCAN": [5.667, 5.667, 5.667], "HSE06": [5.701, 5.701, 5.701], "PBEsol": [5.634, 5.634, 5.634]}, "volume_per_atom_Å3": {"r²SCAN": 22.74, "HSE06": 23.16, "PBEsol": 22.35}, "bulk_modulus_GPa": {"r²SCAN": 65, "HSE06": 62, "PBEsol": 65}, "elastic_constants_in_r²SCAN_GPa": {"C11": 90, "C12": 53, "C44": 41}, "band_gap_eV": {"r²SCAN": 1.88, "HSE06": 2.34, "PBEsol": 1.24}, "gap_under_pressure_meV_per_GPa": {"r²SCAN": 65.6, "HSE06": 72.1, "PBEsol": 60.9}}, "lowest_form": {"charge": -2, "net_spin_μB": 0, "structure_in_r²SCAN": {"point_group_within_0.04_Å": "m", "in_words": "One Cd has 4 Se at 2.55 to 2.65 Å, and lies 0.17 Å from a site of Zn, which in the perfect crystal has 4 neighbours at a mean 2.45 Å. A site of Zn, which in the perfect crystal has 4 neighbours at a mean 2.45 Å, is empty, with 4 Se at 2.22 to 2.33 Å from its middle. The host's other largest moves are Se by 0.31 Å.", "nearest_atoms_Å": ["Cd 1.36 -1.36 -0.04", "Se -0.17 0.17 -1.40", "Se -2.69 0.02 1.38", "Se -0.02 2.69 1.38", "Se -2.71 2.71 -1.30", "Se 2.95 0.04 1.55", "Se -0.04 -2.95 1.55", "Se 2.95 -2.95 -1.45"]}, "Bader_charges_and_volumes_in_r²SCAN": "Cd +0.79 e and 21.2 Å³; the perfect host's Se -0.84 e and 30.9 Å³; the perfect host's Zn +0.84 e and 14.6 Å³", "elastic_dipole_eV": {"r²SCAN": [-1.2, -1.2, -0.7, -0.2, 0.2, 0.1], "HSE06": [-0.8, -0.8, -0.3, -0.2, 0.2, 0.2], "PBEsol": [-2.8, -2.8, -2.5, -0.2, 0.2, 0.1]}, "relaxation_volume_Å3": {"r²SCAN": -2.6, "HSE06": -1.6, "PBEsol": -6.6}, "relaxation_volume_with_the_Fermi_level_at_the_conduction_band_Å3": {"r²SCAN": -23.6, "HSE06": -24.7, "PBEsol": -26.1}}, "saddle": {"charge": -2, "net_spin_μB": 0, "structure_in_r²SCAN": {"point_group_within_0.04_Å": "m", "in_words": "One Cd has 4 Se at 2.58 to 2.68 Å, and lies on a site of Zn, which in the perfect crystal has 4 neighbours at a mean 2.45 Å. One Zn lies between the sites, with 1 Se at 2.31 Å and 2 Se at 2.67 Å. A site of Zn, which in the perfect crystal has 4 neighbours at a mean 2.45 Å, is empty, with 3 Se at 2.22 to 2.40 Å and 1 Se at 2.61 Å from its middle. A second has the same distances.", "nearest_atoms_Å": ["Zn -0.25 0.47 0.47", "Cd 2.02 -1.16 -1.16", "Se 0.37 -2.37 0.47", "Se 0.38 0.47 -2.37", "Se -2.23 -2.39 3.09", "Se -2.23 3.09 -2.39", "Se -2.56 0.35 0.34", "Se 0.54 3.02 0.39", "Se 0.54 0.39 3.02", "Se 3.54 -2.63 -2.63", "Se 3.48 0.44 0.44"]}, "Bader_charges_and_volumes_in_r²SCAN": "Cd +0.75 e and 20.6 Å³; Zn +0.90 e and 14.1 Å³", "elastic_dipole_eV": {"r²SCAN": [1.0, -3.8, -3.8, 1.9, 0.1, 0.1], "HSE06": [1.6, -3.2, -3.2, 1.8, 0.1, 0.1], "PBEsol": [-1.0, -5.7, -5.7, 1.9, 0.2, 0.2]}, "relaxation_volume_Å3": {"r²SCAN": -5.4, "HSE06": -4.2, "PBEsol": -10.1}, "relaxation_volume_with_the_Fermi_level_at_the_conduction_band_Å3": {"r²SCAN": -26.5, "HSE06": -27.3, "PBEsol": -29.6}}, "hop": {"largest_moves_between_its_ends": "Zn by (0.0, 2.7, -2.7) Å", "barrier_eV": {"r²SCAN": 1.38, "HSE06": 1.39, "PBEsol": 1.31}, "migration_dipole_eV": {"r²SCAN": [2.1, -2.8, -2.8, 1.9, 0.1, 0.1], "HSE06": [2.2, -2.6, -2.6, 1.8, 0.1, 0.1], "PBEsol": [1.7, -3.0, -3.0, 1.9, 0.2, 0.2]}, "migration_volume_Å3": {"r²SCAN": -2.9, "HSE06": -2.6, "PBEsol": -3.4}, "slopes_of_the_barrier": {"meV_per_%_of_biaxial_strain": {"(0 0 1), (0 1 0)": {"r²SCAN": -26, "HSE06": -26, "PBEsol": -23}, "(1 0 0)": {"r²SCAN": 80, "HSE06": 77, "PBEsol": 80}}, "meV_per_%_of_strain_under_uniaxial_stress": {"[1 1 0], [1 0 1]": {"r²SCAN": -14, "HSE06": -14, "PBEsol": -13}, "[1 -1 0], [1 0 -1]": {"r²SCAN": -12, "HSE06": -12, "PBEsol": -10}, "[0 1 1]": {"r²SCAN": 22, "HSE06": 21, "PBEsol": 22}, "[0 1 -1]": {"r²SCAN": 59, "HSE06": 57, "PBEsol": 59}}}, "classical_rates_with_an_assumed_prefactor_of_1e13_per_s": {"at_400_°C": {"log10_of_hops_per_s": {"r²SCAN": 2.7, "HSE06": 2.6, "PBEsol": 3.2}, "factor_at_1_GPa_of_pressure": {"r²SCAN": 1.4, "HSE06": 1.3, "PBEsol": 1.4}, "range_of_the_methods_in_decades": 0.6}}}, "agreement_of_the_methods": "Each of the defect's volumes and slopes has 3 methods. Of the 11 that aren't close to zero, they agree on every sign, and their range is a median 11% of the largest size.", "series_in_r²SCAN": {"hydrostatic_pressure": {"volume_change_%": [-1.5, 0.0, 1.5], "pressure_GPa": [1.01, 0.0, -0.94], "lowest_form": {"mean_distance_from_Cd_to_its_4_nearest_Se_Å": [2.612, 2.623, 2.634], "mean_distance_from_an_empty_site_of_Zn_to_its_neighbours_Å": [2.259, 2.296, 2.333]}, "saddle": {"mean_distance_from_Cd_to_its_4_nearest_Se_Å": [2.61, 2.62, 2.63], "mean_distance_from_an_empty_site_of_Zn_to_its_neighbours_less_any_that_has_left_its_site_Å": [2.354, 2.383, 2.417]}, "barrier_eV": [1.358, 1.378, 1.391]}, "biaxial_strain_on_(0 0 1)_unless_another_is_named": {"strain_%": [-2.0, -1.0, 0.0, 1.0, 2.0], "stress_GPa": [-1.73, -0.84, 0.0, 0.78, 1.52], "volume_change_per_unit_strain": 0.83, "lowest_form": {"plane": ["(0 0 1)", "(0 0 1)", null, "(0 1 0)", "(0 1 0)"], "mean_distance_from_Cd_to_its_4_nearest_Se_Å": [2.612, 2.618, 2.623, 2.63, 2.637], "mean_distance_from_an_empty_site_of_Zn_to_its_neighbours_Å": [2.262, 2.279, 2.296, 2.319, 2.343]}, "saddle": {"plane": ["(1 0 0)", "(1 0 0)", null, "(0 0 1)", "(0 0 1)"], "mean_distance_from_Cd_to_its_4_nearest_Se_Å": [2.609, 2.614, 2.62, 2.624, 2.629], "mean_distance_from_an_empty_site_of_Zn_to_its_neighbours_less_any_that_has_left_its_site_Å": [2.352, 2.366, 2.383, 2.401, 2.419]}, "barrier_eV": [1.218, 1.3, 1.378, 1.347, 1.302]}, "uniaxial_stress_along_[1 1 0]_unless_another_is_named": {"strain_%": [-1.0, 0.0, 1.0], "stress_GPa": [-0.83, 0.0, 0.8], "volume_change_per_unit_strain": 0.42, "lowest_form": {"direction": ["[1 -1 0]", null, "[0 1 -1]"], "mean_distance_from_Cd_to_its_4_nearest_Se_Å": [2.62, 2.623, 2.627], "mean_distance_from_an_empty_site_of_Zn_to_its_neighbours_Å": [2.289, 2.296, 2.308]}, "saddle": {"direction": ["[0 1 -1]", null, "[1 1 0]"], "mean_distance_from_Cd_to_its_4_nearest_Se_Å": [2.617, 2.62, 2.623], "mean_distance_from_an_empty_site_of_Zn_to_its_neighbours_less_any_that_has_left_its_site_Å": [2.372, 2.383, 2.393]}, "barrier_eV": [1.321, 1.378, 1.365]}}, "run_times": ["r²SCAN relaxation and search for lower states of the perfect supercell, in the DFT code (256 atoms): 343 s on 32 vCPUs (Intel Xeon).", "r²SCAN relaxation and search for lower states, in the DFT code (255 atoms): 609 s on 32 vCPUs (AMD EPYC 9755).", "r²SCAN relaxations and searches for lower states under strain of the perfect supercell, in the DFT code, 7 runs (256 atoms): 743 to 1,732 s each on 32 vCPUs (AMD EPYC 9755, Intel Xeon 6975P-C).", "r²SCAN relaxations and searches for lower states under strain, in the DFT code (255 atoms): 4,159 s on 32 vCPUs (Intel Xeon 6975P-C).", "r²SCAN saddle search and search for lower states, in the DFT code (255 atoms): 2,734 s on 32 vCPUs (AMD EPYC 9755).", "r²SCAN saddle searches and searches for lower states under strain, in the DFT code (255 atoms): 8,077 s on 32 vCPUs (Intel Xeon 6975P-C).", "HSE06 relaxation and search for lower states of the perfect supercell, in the DFT code (256 atoms): 89 s on one H100.", "HSE06 relaxation and search for lower states, in the DFT code (255 atoms): 111 s on one H100.", "HSE06 saddle search and search for lower states, in the DFT code (255 atoms): 109 s on one H100.", "PBEsol relaxation and search for lower states of the perfect supercell, in the DFT code (256 atoms): 365 s on 32 vCPUs (AMD EPYC 9755).", "PBEsol relaxation and search for lower states, in the DFT code (255 atoms): 479 s on 32 vCPUs (AMD EPYC 9755).", "PBEsol saddle search and search for lower states, in the DFT code (255 atoms): 461 s on 32 vCPUs (AMD EPYC 9755)."]}